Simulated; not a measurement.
{"formula": "Fe6Ge2B", "space_group": "P-62m", "property": "surface energy and work function", "of": {"face": "(1 0 -1 0)", "termination": "Fe, with Ge at 0.20 Å beneath it as cut"}, "method": {"name": "r²SCAN on a slab", "program": "dft", "known_error": "In our r²SCAN tests on four faces of Fe and Ni, work functions were 0.25 to 1.0 eV too low, and Fe's mean surface energy matched measurement; other magnets' are untested."}, "notes": ["The slab was started in the crystal's magnetic order, and no other was tried at the face.", "The surface stress is rough: in our test on one face of a metal, it went from 0.8 to 1.9 N/m with the mesh and the thickness.", "The moments are sizes, for each element's outermost atoms, however deep those lie. Each is within a sphere whose radius is about 0.4 of its atom's shortest bond, so a change in that bond at the face changes the value by that alone.", "The cut breaks 31.9 Fe–Ge (2.45 to 2.49 Å) and 21.3 Fe–Fe (2.88 Å) bonds per nm², for the two new faces together.", "The slab is bare and stoichiometric. A learned potential (PET-OMat) chose its cut and starting positions, from which r²SCAN relaxed it. A reconstruction may have been missed, and no other thickness was tried.", "The remaining notes are on the crystal's structure and ground state.", "r²SCAN puts the magnetic metals Cr, Fe and Co too low in energy beside many of their compounds, so one that has been made can seem unstable, most of all where that element is among its competing phases.", "r²SCAN can give a metal moments that are too large, or that the real one lacks, and can choose the wrong order."], "structure": {"cell": {"a": 6.287, "c": 2.991}, "sites": [["Fe", "3f", 0.2376, 0, 0], ["Fe", "3g", 0.6295, 0, 0.5], ["Ge", "2c", "1/3", "2/3", 0], ["B", "1b", 0, 0, 0.5]], "relaxed_in": "r²SCAN", "starting_structure": "a calculated one from the Open Quantum Materials Database", "slab": {"atoms": 18, "thickness_A": 10.9, "surface_cell": {"a": 2.99, "b": 6.29, "gamma": 90.0}}}, "values": {"surface_energy_J_per_m2": 1.62, "work_function_eV": 4.63, "tensile_surface_stress_averaged_over_directions_N_per_m": 2.4, "outer_atoms_move_out_from_slab_middle_A": {"Fe": -0.15}, "moment_within_spheres_of_topmost_atoms_μB": {"Fe": 2.76}, "their_moment_within_spheres_in_the_crystal_μB": {"Fe": 2.51}}, "ground_state": {"method": "r²SCAN", "program": "dft", "energy_above_hull_meV_per_atom": 22, "magnetic_order": "ferromagnetic"}, "run_times": {"this_property": ["The learned potential PET-OMat, first guess at the structure, which DFT may not use (9 atoms): 11 s on 4 vCPUs (AMD EPYC).", "The learned potential PET-OMat, screening and relaxations of candidate slabs, 3 runs (at most 96 atoms): from 33 s (1 face) to 3.4 min (9 faces) on 16 vCPUs (AMD EPYC), summing to 5.7 min.", "r²SCAN relaxation in a fixed cell, 4 runs (spin-polarised, cell with vacuum): from 32 s (18 atoms, 78 k-points, 5 steps) to 2.9 min (36 atoms, 52 k-points, 8 steps) on 16 vCPUs (AMD EPYC), summing to 6.7 min.", "r²SCAN single point, 7 runs (spin-polarised): from 19 s (9 atoms, 1,782 k-points) to 1.7 min (36 atoms, 95 k-points, cell with vacuum) on 16 vCPUs (AMD EPYC), summing to 7.0 min.", "Together these used 5.2 vCPU-hours.", "These runs were for 4 cuts of its faces together."]}}